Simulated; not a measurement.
{"formula": "TlF", "space_group": "Pbcm", "property": "surface energy and band edges", "of": {"face": "(1 0 0)", "termination": "Tl, with F at 0.76 Å beneath it as cut"}, "method": {"name": "r²SCAN+rVV10 on a slab, with HSE06 for the band edges that are marked so", "program": "dft", "known_error": "In our tests on ten faces, ionisation energies were on average 0.4 eV off in HSE06 and 0.8 in r²SCAN, and up to 1.1 and 1.7 too low (MgO), and seven faces' affinities 0.3 and 0.4 eV off on average, and up to 0.9 and 1.2; the surface energy is untested."}, "notes": ["Layers, chains or molecules can stay where the learned potential left them, with forces under the limit, so the outer atoms' moves are unsure.", "The cut breaks no bond between nearest neighbours.", "The slab is bare and stoichiometric. A learned potential (PET-OMat) chose its cut and starting positions, from which r²SCAN+rVV10 relaxed it, with its middle held. A reconstruction may have been missed.", "The remaining notes are on the crystal's structure and ground state.", "Without spin–orbit coupling, the gap in r²SCAN+rVV10 of a halide of Tl or Pb is typically about 10% too narrow.", "With spin–orbit coupling a gap in r²SCAN+rVV10 is usually too narrow, so it needn't be nearer the real one than the gap without."], "values": {"surface_energy_J_per_m2": 0.18, "cleavage_energy_meV_per_A2": 22.1, "ionisation_energy_eV": 5.83, "electron_affinity_eV": 2.72, "ionisation_energy_hse06_eV": 6.02, "electron_affinity_hse06_eV": 2.44, "gap_at_face_eV": 3.11, "tensile_surface_stress_averaged_over_directions_N_per_m": 0.0, "outer_atoms_move_out_from_slab_middle_A": {"Tl": 0.02}}, "structure": {"cell": {"a": 6.051, "b": 5.384, "c": 5.022}, "sites": [["Tl", "4d", 0.2384, 0.0132, 0.25], ["F", "4d", 0.3637, 0.5689, 0.25]], "relaxed_in": "r²SCAN+rVV10", "starting_structure": "a measured one from the Crystallography Open Database", "slab": {"atoms": 32, "thickness_A": 24.2, "surface_cell": {"a": 5.02, "b": 5.38, "gamma": 90.0}}}, "ground_state": {"method": "r²SCAN+rVV10", "program": "dft", "energy_above_hull_meV_per_atom": 0, "magnetic_order": "none"}, "notes_on_the_results": {"notes": ["The values leave out spin–orbit coupling, which takes the crystal's gap from 3.11 to 2.95 eV, and can move both band edges.", "The remaining notes are on the crystal's structure and ground state.", "Its volume ends 6% smaller than in the measured structure from which it began. The calculation leaves out thermal and zero-point expansion."]}, "run_times": {"this_property": ["The learned potential PET-OMat, first guess at the structure, which DFT may not use (8 atoms): 15 s on 4 vCPUs (AMD EPYC).", "The learned potential PET-OMat, screening and relaxations of candidate slabs, 3 runs (at most 128 atoms): from 25 s (1 face) to 2.1 min (12 faces) on 16 vCPUs, summing to 3.4 min.", "r²SCAN+rVV10 relaxation in a fixed cell, 8 runs (cell with vacuum): from 10 s (32 atoms, 12 k-points, 2 steps) to 78 s (40 atoms, 6 k-points, 9 steps) on 16 vCPUs (Intel Xeon), summing to 4.5 min.", "r²SCAN+rVV10 single point, 6 runs: from 7 s (8 atoms, 4×4×4 k-mesh) to 22 s (24 atoms, 16 k-points, cell with vacuum) on 4 vCPUs (Intel Xeon), summing to 72 s.", "r²SCAN+rVV10 single point, 9 runs (cell with vacuum): from 18 s (24 atoms, 16 k-points) to 34 s (40 atoms, 8 k-points) on 16 vCPUs, summing to 3.5 min.", "r²SCAN+rVV10 single point with band energies, 4 runs (cell with vacuum): from 33 s (32 atoms, 16 k-points, bands at 28 k-points) to 2.1 min (56 atoms, 8 k-points, bands at 22 k-points) on 16 vCPUs (Intel Xeon), summing to 5.0 min.", "r²SCAN+rVV10 single point with band energies, 2 runs (8 atoms, bands at 1 k-point): 4 s (54 k-points) and 5 s (36 k-points) on 4 vCPUs (Intel Xeon).", "HSE06 single point with band energies (8 atoms, 36 k-points, bands at 4 k-points): 15 s on 16 vCPUs (AMD EPYC).", "HSE06 single point, 4 runs (cell with vacuum): from 19 s (24 atoms, 6 k-points) to 3.7 min (40 atoms, 6 k-points) on 16 vCPUs (Intel Xeon), summing to 7.0 min.", "Together these used 6.4 vCPU-hours.", "These runs were for 4 cuts of its faces together."]}}